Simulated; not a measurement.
{"formula": "YAg2Zn4", "space_group": "I4/mmm", "property": "relaxed structure and formation energy", "method": {"name": "r²SCAN", "program": "dft", "known_error": "On alloys and other crystals with few anions or none in our tests, it missed measured formation enthalpies by 0.05 eV per atom and volumes by 1.5% on average. Its competing phases and elements may have used any of our builds. Put on one zero, their energies agreed within 0.13 meV per atom in nine of ten, but about one magnetic run in fifty ended in another state."}, "notes": ["A learned potential took the relaxation's first steps, and DFT finished it. No distortion of lower symmetry was looked for, except any that an order of spins or orbitals brings, so the crystal may be unstable against one.", "The hull is built from a list of measured and predicted phases of these elements, in the same method. Most of those were relaxed by a learned potential and then loosely by DFT, which in a few left the potential's cell as it was.", "In our tests the cohesive energies of 22 transition metals missed by 0.4 eV per atom on average, and a compound carries its elements' errors in proportion.", "The states at the Fermi level are averaged over about 0.1 eV.", "The formation energy is relative to hcp Y (ferromagnetic in r²SCAN, unlike the real metal; the moments lower that metal by about 40 meV per Y atom), fcc Ag and hcp Zn.", "Our list of phases has no other structure of this formula, so none was compared."], "values": {"formation_energy_eV_per_atom": -0.23, "energy_above_hull_meV_per_atom": 46, "cohesive_energy_eV_per_atom": 2.48, "band_gap_eV": 0.0, "states_at_fermi_level_per_eV_per_atom": 0.29, "unenhanced_sommerfeld_coefficient_mJ_per_K2_per_mol_of_atoms": 0.69, "density_g_per_cm3": 7.86, "volume_Å3_per_atom": 17.1, "magnetic_order": "none", "dimensions_of_bonding": 3, "is_polar": false, "nearest_neighbours_Å": {"Zn–Zn": 2.52, "Ag–Ag": 2.68, "Y–Zn": 2.95}, "neighbours": {"Y": "12 Zn (4 at 2.95 and 8 at 3.22 Å)", "Ag": "2 Ag at 2.68 Å and 8 Zn at 2.78 Å", "Zn": "4 Zn (2 at 2.52 and 2 at 2.92 Å), 4 Ag at 2.78 Å and 3 Y (1 at 2.95 and 2 at 3.22 Å)"}, "shortest_distances_of_other_pairs_Å": {"Y–Ag": 3.6}, "lowest_mixture_of_other_formulas": [{"formula": "Y2Ag2Zn15", "space_group": "R-3m", "share_of_atoms": 0.566, "formation_energy_eV_per_atom": -0.268, "structure_is_from": "Alexandria"}, {"formula": "Y2Ag4Zn3", "space_group": "Fmmm", "share_of_atoms": 0.375, "formation_energy_eV_per_atom": -0.333, "structure_is_from": "Alexandria"}, {"formula": "Ag", "share_of_atoms": 0.059}], "energy_above_that_mixture_meV_per_atom": 46}, "structure": {"cell": {"a": 6.688, "c": 5.351}, "sites": [["Y", "2a", 0, 0, 0], ["Ag", "4d", 0, 0.5, 0.25], ["Zn", "8h", 0.3114, 0.3114, 0]], "relaxed_in": "r²SCAN", "before_relaxation": {"source": "a calculated one from the Alexandria database", "space_group": "I4/mmm", "cell": {"a": 6.803, "c": 5.355}, "sites": [["Y", "2a", 0, 0, 0], ["Ag", "4d", 0, 0.5, 0.25], ["Zn", "8h", 0.3105, 0.3105, 0]]}}, "notes_on_the_results": {"notes": ["No lower state came from starting with parallel or opposed spins."]}, "run_times": {"relaxation_and_ground_state": ["The learned potential PET-MAD, first guess at the structure, which DFT may not use (7 atoms): 11 s on 4 vCPUs (AMD EPYC).", "r²SCAN single point, 8 runs: from 6 s (7 atoms, 256 k-points, light settings) to 27 s (14 atoms, 128 k-points, spin-polarised, light settings) on 4 vCPUs (AMD EPYC), summing to 1.8 min.", "r²SCAN single point (14 atoms, 128 k-points, spin-polarised, light settings): 11 s on 16 vCPUs (AMD EPYC).", "r²SCAN relaxation (7 atoms, 7×7×7 k-mesh, 5 steps): 15 s on 4 vCPUs (AMD EPYC).", "r²SCAN relaxation (7 atoms, 9×9×9 k-mesh, 4 steps): 8 s on 16 vCPUs (AMD EPYC).", "r²SCAN single point with band energies (7 atoms, 360 k-points, bands at 163 k-points): 18 s on 4 vCPUs (AMD EPYC).", "Together these used 15 vCPU-minutes."]}}